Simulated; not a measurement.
{"formula": "Cd0.25Mg0.75GeAs2", "space_group": "I-42d", "property": "random alloy", "of": {"alloy": "Cd1-xMgxGeAs2", "x": 0.75}, "method": {"name": "r²SCAN+rVV10 on a special quasirandom cell of 96 atoms, at 0 K and without the entropy of mixing; the gap is HSE06's without spin–orbit coupling, self-consistent on one k-point, plus what a dense mesh adds in the end members, and with degenerate band edges averaged", "program": "The DFT code, and icet 4.0 for the arrangement", "known_error": "In our tests on 14 alloys of tetrahedral semiconductors, the gap (with spin–orbit coupling, where that was calculated) was on average 0.2 eV narrower than the measured one (mostly at low temperature); outside the nitrides the bowing was on average 0.1 eV off, and usually too small; and six alloys' interaction parameters lay on average 0.03 eV from those fitted to phase diagrams, usually above."}, "notes": ["The distances are means over each shared site's 4 nearest atoms.", "Coordinates of k are in the reciprocal axes of the conventional cell."], "structure": {"cell": {"a": 5.949, "c": 11.092}, "sites": [[{"Cd": 0.25, "Mg": 0.75}, "4a", 0, 0, 0], ["Ge", "4b", 0, 0, 0.5], ["As", "8d", 0.276, 0.25, 0.125]], "relaxed_in": "r²SCAN+rVV10", "starting_structure": "one between the relaxed CdGeAs2 and MgGeAs2, both begun in the structure of CdGeAs2, which is a calculated one from the Materials Project"}, "values": {"band_gap_eV": 1.29, "band_gap_with_spin_orbit_eV": null, "gap_type": "direct", "valence_top_at": "Γ", "conduction_bottom_at": "Γ", "gaps_to_the_conduction_edge_at_other_points_eV": {"zone-boundary point k = (0.5, 0.5, 0)": 1.67}, "bowing_at_this_x_eV": 0.08, "end_members_gaps_in_this_structure_eV": {"CdGeAs2": 0.52, "MgGeAs2": 1.57}, "mixing_energy_meV_per_atom": -0.3, "interaction_parameter_eV_per_shared_site": -0.006, "formation_energy_eV_per_atom": -0.292, "density_g_per_cm3": 4.55, "volume_Å3_per_atom": 24.54, "volume_above_vegards_law_percent": 0.0, "mean_nearest_neighbour_distances_Å": {"Cd–As": 2.64, "Mg–As": 2.61}}, "ground_state": {"method": "r²SCAN+rVV10", "program": "dft", "energy_above_hull_meV_per_atom": 9}, "notes_on_the_results": {"notes": ["The gap with spin–orbit coupling has no value, since an end member's gap in r²SCAN+rVV10 is too narrow for the coupling's change to be told. Taken as it stands, the coupling's change of −0.05 eV would give 1.24 eV.", "Among measured and predicted phases the hull is of Mg3As2 (Ia-3), GeAs (C2/m), CdGeAs2 (I-42d) and GeAs2 (Pbam), and lies 9 meV per atom below the end members in this structure, from which the mixing energy is taken.", "The structure is the supercell's average, in CdGeAs2's symmetry, and the atoms lie up to 0.06 Å from its sites. A learned potential took the relaxation's first steps, and DFT finished it.", "The formation energy is relative to hcp Mg, hcp Cd, diamond Ge and grey As."]}, "run_times": {"this_property": ["r²SCAN+rVV10 single point, 5 runs (8 atoms): from 4 s (75 k-points, light settings) to 9 s (256 k-points) on 4 vCPUs (AMD EPYC), summing to 35 s.", "r²SCAN+rVV10 relaxation (8 atoms, 200 k-points, 5 steps): 9 s on 16 vCPUs (AMD EPYC).", "r²SCAN+rVV10 single point with band energies, 3 runs (8 atoms, 147 k-points): from 8 s (bands at 3 k-points) to 13 s (bands at 70 k-points) on 4 vCPUs (AMD EPYC), summing to 30 s.", "The learned potential PET-MAD, first guess at the structure, which DFT may not use (8 atoms): 17 s on 4 vCPUs (AMD EPYC).", "r²SCAN+rVV10 single point, 4 runs (8 atoms): from 10 s (200 k-points) to 14 s (96 k-points) on 4 vCPUs (AMD EPYC), summing to 49 s.", "r²SCAN+rVV10 relaxation (8 atoms, 75 k-points, 5 steps): 11 s on 4 vCPUs (AMD EPYC).", "r²SCAN+rVV10 relaxation (96 atoms, 2×2×2 k-mesh, 4 steps): 2.2 min on 16 vCPUs (AMD EPYC).", "r²SCAN+rVV10 single point with band energies, 4 runs (8 atoms): from 8 s (12 k-points, bands at 4 k-points) to 14 s (75 k-points, bands at 49 k-points) on 4 vCPUs (AMD EPYC), summing to 40 s.", "r²SCAN+rVV10 single point with band energies (96 atoms, 1 k-point, bands at 3 k-points): 34 s on 16 vCPUs (AMD EPYC).", "The learned potential PET-MAD, relaxations of the shaken end members, with the choice of their supercell (96 atoms): 58 s on 4 vCPUs (AMD EPYC).", "HSE06 single point with band energies, 4 runs (8 atoms, bands at 4 k-points): from 19 s (12 k-points) to 30 s (75 k-points) on 16 vCPUs (AMD EPYC), summing to 94 s.", "icet and the learned potential PET-MAD, search for a special quasirandom structure, and its relaxation to start DFT from (96 atoms): 43 s on 4 vCPUs (AMD EPYC).", "r²SCAN+rVV10+SOC single point with band energies, 2 runs (8 atoms, 12 k-points, bands at 4 k-points): 20 to 24 s each on 4 vCPUs (AMD EPYC).", "HSE06 single point with unfolded bands (96 atoms, 1 k-point, bands at 2 k-points): 26 min on 32 vCPUs (AMD EPYC).", "Together these used 16 vCPU-hours.", "Its runs, timed or not, include those on its pure end members."]}}